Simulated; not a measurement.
{"material": "ZrO2 with Zn on 3.12% of the cation sites and compensating vacancies on 1.56% of the O sites, as a (111) film at 0% biaxial strain", "series": ["ZrO2 with 1 X on cation sites and 1 anion vacancy, in a cell of 32 formula units, as a (111) film at 0% strain: the element X changes", "ZrO2 with 1 Zn on cation sites and 1 anion vacancy, in a cell of 32 formula units, as a (111) film: the strain changes"], "method": "Plane-wave PAW DFT in our DFT code, with static nuclei, in a neutral periodic cell of 32 formula units, Zr31ZnO63. Structures were searched with the learned potential PET-MAD, which also proposed the steps, and relaxed on r²SCAN+rVV10's forces at the k-point (¼, ¼, ¼). Values in r²SCAN, PBEsol and LDA are each relaxed again in that functional, on its own lattice, and HSE06's are single points on the r²SCAN+rVV10 structures. Energies, gaps and charges are taken on four k-points that include Γ, after a search for lower electronic states, which also tries spin in the main method, and in the others if the gap is narrow. A gap is between the last filled and the first empty level there, a defect's included. The smooth cutoff is centred at 570 eV, or 510 eV in HSE06. The film is a bulk cell with no surfaces, whose plane is held at this strain from the same composition's stress-free polar phase (positive is tensile). It can stretch and shear out of that plane. The polar phase's long axis is a, its polar and spacer layers alternate along b, and its polar axis is c. Space groups are those of the pure oxides. The starting state was tested for a plateau by relaxing its atoms further, towards 0.001 eV/Å, and then its cell if they moved, and any fall of over 0.5 meV per formula unit was kept. The reversed states and any minimum on a route weren't tested so. The cations are in one fixed quasi-random arrangement. Coordinations are Hoppe's effective ones, with their weighted bond lengths. The dopants' and vacancies' sites aren't searched again in the reversed state, so it can differ in energy. Uniform reversal is a climbing elastic band on which the rows of anions along c are held in step, as is the ions' net shift along a and b. The atoms are otherwise free. A barrier is its top over the starting state. That top wasn't tested for a second unstable direction, so a lower way may lie beside it. The polarisation is half the charge that a reversal moves along c, by Berry phases. Those phases, and the images' and the reversed state's energies, are at (¼, ¼, ¼). The steepest slope is the field along c at which the band's own path would run downhill throughout. Nothing is relaxed in a field, so it only estimates the intrinsic coercive field. Real films switch by nuclei and moving walls, at lower fields. The free path holds no atoms, and its barrier depends on the cell's size. It was searched with PET-MAD, on which its way between the saddles rests. The other methods have only the saddle that is highest in the main one.", "known_errors": ["The checks against measurements give mean differences, for r²SCAN+rVV10 unless another method is named. Our marks were set beforehand. A value's is in brackets, and changes between compositions or stresses have to be within 50% of their size, with 80% going the right way.", "The polarisation by the tetragonal route, against spontaneous ones inferred from Y-doped HfO2 films: 12% off on 3 values (mark 20%). This met our marks.", "That polarisation, against √3 times the remanent one of (111) HfO2 films with Ce, Y or Zr: 2.1 times as large on 5 values (mark 20%); the changes are 46% off; 2 of 2 go the right way. This missed our marks. A remanent value counts only the part of a film that is polar and switches.", "The steepest slope of a uniform reversal's energy against its polarisation, on the route where it's least, against the coercive fields along c of (111) HfO2 films with Ce, Y or Zr: 7.7 times as large on 5 values (mark 50%). This missed our marks. Films switch by nuclei and moving walls.", "Barriers have no measured values. Other dopants weren't checked, nor the effects of vacancies or strain.", "VASP's r²SCAN+rVV10 differs by 4% on 22 barriers (of 74 meV per formula unit on average).", "In undoped crystals, on 24 barriers (of 106 meV per formula unit on average), the differences from the RPA are 5% for r²SCAN+rVV10, 7% for r²SCAN, 5% for PBEsol, 9% for LDA and 12% for HSE06.", "The free path is searched twice, the second time harder, and the lower sound one is kept. ", "Our DFT code warns that the Berry phases' mesh is coarse, but 2×2×4 k-points changed 15 polarisations by 0.3% at most.", "Another quasi-random arrangement of the dopants changed 48 uniform barriers by 11% on average, and 37 meV per formula unit at most."], "starting_state": {"r²SCAN+rVV10": {"a_b_c_A": [5.27, 5.062, 5.092], "angles_deg": [90.0, 90.0, 89.9], "volume_per_cation_site_A3": 33.96, "by_element": {"Zn": {"coordination": 5.0, "bond_A": 2.084, "bader_charge_e": 1.36}, "Zr": {"coordination": 6.7, "bond_A": 2.143, "bader_charge_e": 2.69}, "O": {"coordination": 3.4, "bond_A": 2.141, "bader_charge_e": -1.34}}, "mean_anion_shifts_from_fluorite_A": {"tetragonal_along_a": 0.351, "polar_along_c": 0.271, "antipolar_along_c": 0.271}, "mean_stress_in_the_plane_GPa": 0.4}, "gap_eV": {"r²SCAN+rVV10": 3.86, "HSE06": 5.04}}, "uniform_reversal": {"by the tetragonal structure": {"motion": "The threefold oxygens go back through their fluorite sites, and the same layers end polar.", "barrier_meV_per_formula_unit": {"r²SCAN+rVV10": 29.5, "r²SCAN": 29.2, "PBEsol": 29.0, "HSE06": 28.9}, "polarisation_uC_per_cm2": {"r²SCAN+rVV10": 48.8, "r²SCAN": 46.8, "PBEsol": 49.5, "LDA": 51.3}, "steepest_slope_as_a_field_there_and_back_MV_per_cm": {"r²SCAN+rVV10": [8.5, 6.8], "r²SCAN": [8.0, 6.6], "PBEsol": [8.4, 6.8], "LDA": [8.2, 7.4]}, "reversed_state's_energy_meV_per_formula_unit": {"r²SCAN+rVV10": 8.0, "r²SCAN": 8.2, "PBEsol": 7.4, "LDA": 7.2}, "r²SCAN+rVV10": {"tetragonal_minimum": "yes", "polarisation_normal_to_the_film_uC_per_cm2": 28.5, "anions'_mean_travel_against_the_cations_A": 0.533, "effective_charge_of_an_anion_over_that_travel_e": -1.97, "images": {"charge_switched_uC_per_cm2": [0.0, 6.5, 12.9, 18.9, 24.4, 36.0, 47.3, 58.8, 67.1, 74.0, 83.8, 91.0, 97.6], "energy_meV_per_formula_unit": [0.0, 5.5, 16.8, 25.3, 28.0, 20.4, 13.1, 18.9, 26.7, 29.5, 22.9, 12.8, 8.0], "largest_force_left_eV_per_A": 0.04}}, "top": {"r²SCAN+rVV10": {"a_b_c_A": [5.237, 5.077, 5.099], "angles_deg": [89.7, 90.3, 90.1], "volume_per_cation_site_A3": 33.89, "by_element": {"Zn": {"coordination": 4.6, "bond_A": 2.064, "bader_charge_e": 1.38}, "Zr": {"coordination": 6.4, "bond_A": 2.136, "bader_charge_e": 2.69}, "O": {"coordination": 3.2, "bond_A": 2.135, "bader_charge_e": -1.35}}, "mean_anion_shifts_from_fluorite_A": {"tetragonal_along_a": 0.301, "polar_along_c": -0.128, "antipolar_along_c": -0.105}, "mean_stress_in_the_plane_GPa": -0.4}, "gap_eV": {"r²SCAN+rVV10": 4.19, "HSE06": 5.33}}}, "with the layers changing roles": {"motion": "The spacer layers turn polar as the polar ones turn into spacers. Halfway is the Pbcn structure, or the tetragonal one where the antipolar shift vanishes.", "barrier_meV_per_formula_unit": {"r²SCAN+rVV10": 40.3, "r²SCAN": 37.5, "PBEsol": 38.8, "LDA": 38.0, "HSE06": 38.0}, "polarisation_uC_per_cm2": {"r²SCAN+rVV10": 49.8, "r²SCAN": 47.3, "PBEsol": 49.9, "LDA": 51.8}, "steepest_slope_as_a_field_there_and_back_MV_per_cm": {"r²SCAN+rVV10": [8.8, 6.6], "r²SCAN": [8.4, 6.0], "PBEsol": [8.8, 6.6], "LDA": [8.4, 6.6]}, "reversed_state's_energy_meV_per_formula_unit": {"r²SCAN+rVV10": 18.8, "r²SCAN": 18.3, "PBEsol": 19.3, "LDA": 20.9}, "antipolar_shift_near_halfway_A": {"r²SCAN+rVV10": 0.0, "r²SCAN": -0.01, "PBEsol": 0.0, "LDA": 0.0}, "r²SCAN+rVV10": {"polarisation_normal_to_the_film_uC_per_cm2": 29.1, "anions'_mean_travel_against_the_cations_A": 0.545, "effective_charge_of_an_anion_over_that_travel_e": -1.97, "images": {"charge_switched_uC_per_cm2": [0.0, 5.7, 11.5, 17.6, 24.0, 31.6, 39.5, 51.3, 59.4, 68.1, 75.5, 82.1, 88.1, 93.9, 99.7], "energy_meV_per_formula_unit": [0.0, 4.5, 14.5, 25.0, 30.8, 29.3, 22.6, 18.5, 26.4, 35.5, 40.3, 37.7, 30.1, 22.4, 18.8], "largest_force_left_eV_per_A": 0.07}}, "top": {"r²SCAN+rVV10": {"a_b_c_A": [5.257, 5.08, 5.096], "angles_deg": [89.7, 90.1, 89.8], "volume_per_cation_site_A3": 34.02, "by_element": {"Zn": {"coordination": 4.2, "bond_A": 2.025, "bader_charge_e": 1.37}, "Zr": {"coordination": 6.3, "bond_A": 2.132, "bader_charge_e": 2.69}, "O": {"coordination": 3.2, "bond_A": 2.132, "bader_charge_e": -1.34}}, "mean_anion_shifts_from_fluorite_A": {"tetragonal_along_a": 0.313, "polar_along_c": -0.136, "antipolar_along_c": 0.112}, "mean_stress_in_the_plane_GPa": -0.2}, "gap_eV": {"r²SCAN+rVV10": 4.15, "HSE06": 5.31}}}, "across the cation planes": {"motion": "The threefold oxygens go on through a plane of cations, by the Pbcm structure. That moves charge the opposite way to the other two routes.", "barrier_meV_per_formula_unit": {"r²SCAN+rVV10": 125.7, "r²SCAN": 136.8, "PBEsol": 129.5, "LDA": 128.1, "HSE06": 156.0}, "polarisation_uC_per_cm2": {"r²SCAN+rVV10": 66.0, "r²SCAN": 67.5, "PBEsol": 65.9, "LDA": 65.9}, "steepest_slope_as_a_field_there_and_back_MV_per_cm": {"r²SCAN+rVV10": [13.9, 13.4], "r²SCAN": [14.6, 14.1], "PBEsol": [14.5, 13.9], "LDA": [14.9, 14.1]}, "reversed_state's_energy_meV_per_formula_unit": {"r²SCAN+rVV10": 0.0, "r²SCAN": 0.0, "PBEsol": 0.0, "LDA": 0.0}, "r²SCAN+rVV10": {"polarisation_normal_to_the_film_uC_per_cm2": 38.5, "anions'_mean_travel_against_the_cations_A": 0.711, "effective_charge_of_an_anion_over_that_travel_e": -2.0, "images": {"charge_switched_uC_per_cm2": [0.0, 8.5, 19.1, 32.6, 48.2, 65.3, 83.3, 99.6, 113.2, 123.6, 132.0], "energy_meV_per_formula_unit": [0.0, 7.7, 30.4, 68.9, 108.4, 125.4, 107.8, 68.6, 30.4, 7.6, 0.0], "largest_force_left_eV_per_A": 0.08}}, "top": {"r²SCAN+rVV10": {"a_b_c_A": [5.293, 5.018, 5.028], "angles_deg": [91.2, 90.4, 90.1], "volume_per_cation_site_A3": 33.38, "by_element": {"Zn": {"coordination": 4.9, "bond_A": 2.047, "bader_charge_e": 1.36}, "Zr": {"coordination": 6.1, "bond_A": 2.127, "bader_charge_e": 2.67}, "O": {"coordination": 3.1, "bond_A": 2.113, "bader_charge_e": -1.34}}, "mean_anion_shifts_from_fluorite_A": {"tetragonal_along_a": 0.35, "polar_along_c": 0.615, "antipolar_along_c": 0.615}, "mean_stress_in_the_plane_GPa": 1.9}, "gap_eV": {"r²SCAN+rVV10": 3.68, "HSE06": 4.82}}}}, "easiest_uniform_route": {"r²SCAN+rVV10": "by the tetragonal structure", "r²SCAN": "by the tetragonal structure", "PBEsol": "by the tetragonal structure", "HSE06": "by the tetragonal structure"}, "lowest_free_path_found": {"search": "PET-MAD relaxed 14 paths, towards 3 reversed states. The one that was kept, by its r²SCAN+rVV10 top, began as the route by the tetragonal structure, taken as a moving front. It has 2 high summits in PET-MAD, of which r²SCAN+rVV10 refined 1.", "barrier_meV_per_formula_unit": {"r²SCAN+rVV10": 25.0, "r²SCAN": 25.0, "PBEsol": 24.2, "LDA": 19.6, "HSE06": 24.8}, "r²SCAN+rVV10": {"barrier_eV_per_cell": 0.8, "barrier_over_the_lowest_uniform_one": 0.85, "rows_of_oxygen_at_the_top": {"under a fifth of the way": 1, "on their way": 7, "over four fifths of the way": 0}}, "top": {"r²SCAN+rVV10": {"a_b_c_A": [5.23, 5.086, 5.091], "angles_deg": [89.7, 90.4, 90.1], "volume_per_cation_site_A3": 33.86, "by_element": {"Zn": {"coordination": 4.0, "bond_A": 2.009, "bader_charge_e": 1.36}, "Zr": {"coordination": 6.4, "bond_A": 2.139, "bader_charge_e": 2.69}, "O": {"coordination": 3.2, "bond_A": 2.136, "bader_charge_e": -1.35}}, "mean_anion_shifts_from_fluorite_A": {"tetragonal_along_a": 0.299, "polar_along_c": 0.134, "antipolar_along_c": 0.101}, "mean_stress_in_the_plane_GPa": -0.4}, "gap_eV": {"r²SCAN+rVV10": 4.28, "HSE06": 5.43}}}, "changes": {"from": "ZrO2 with Zn on 3.12% of the cation sites and compensating vacancies on 1.56% of the O sites, stress-free", "the barrier to uniform reversal by the tetragonal structure, in meV per formula unit": {"r²SCAN+rVV10": 0.5, "r²SCAN": 0.5, "PBEsol": 0.5, "LDA": 0.3, "HSE06": 0.4, "methods_agree_on_the_sign": "too close to tell"}, "the barrier to uniform reversal with the layers changing roles, in meV per formula unit": {"r²SCAN+rVV10": 1.4, "r²SCAN": 1.1, "PBEsol": 1.5, "LDA": 1.8, "HSE06": 1.3, "methods_agree_on_the_sign": "too close to tell"}, "the barrier to uniform reversal across the cation planes, in meV per formula unit": {"r²SCAN+rVV10": 3.1, "r²SCAN": 2.7, "PBEsol": 2.6, "LDA": 4.2, "HSE06": 2.1, "methods_agree_on_the_sign": "yes"}, "the barrier on the lowest free path found, in meV per formula unit": {"r²SCAN+rVV10": 0.2, "r²SCAN": 0.1, "PBEsol": 0.0, "LDA": 0.4, "HSE06": -0.1, "methods_agree_on_the_sign": "too close to tell"}, "the polarisation that reverses by the tetragonal structure, in μC/cm²": {"r²SCAN+rVV10": -0.2, "r²SCAN": -0.3, "PBEsol": -0.3, "LDA": -0.2, "methods_agree_on_the_sign": "too close to tell"}, "the polarisation that reverses across the cation planes, in μC/cm²": {"r²SCAN+rVV10": 0.0, "r²SCAN": 0.2, "PBEsol": 0.1, "LDA": 0.0, "methods_agree_on_the_sign": "too close to tell"}}, "r²SCAN+rVV10_structure_at_the_top_by_the_tetragonal_structure": {"cell_A": [[10.474, 0.037, 0.008], [-0.053, 10.154, 0.008], [-0.053, 0.037, 10.197]], "fractional_positions": {"Zn": "0.0018 0.0171 0.0431", "Zr": "0.9908 0.0050 0.5287; 0.0053 0.2417 0.2732; 0.0088 0.2370 0.7836; 0.9904 0.5059 0.0279; 0.9949 0.4944 0.5162; 0.0062 0.7558 0.2687; 0.0197 0.7311 0.7601; 0.2563 0.0046 0.2732; 0.2582 0.0052 0.7823; 0.2420 0.2462 0.0273; 0.2371 0.2468 0.5300; 0.2514 0.5058 0.2763; 0.2626 0.5051 0.7819; 0.2381 0.7516 0.0264; 0.2453 0.7522 0.5226; 0.4937 0.0064 0.0278; 0.4879 0.0095 0.5271; 0.5036 0.2495 0.2760; 0.5069 0.2532 0.7764; 0.4898 0.5088 0.0323; 0.4893 0.5046 0.5242; 0.5065 0.7474 0.2807; 0.5148 0.7473 0.7772; 0.7567 0.0008 0.2698; 0.7439 0.0117 0.7649; 0.7457 0.2409 0.0228; 0.7432 0.2511 0.5196; 0.7555 0.5018 0.2753; 0.7618 0.5056 0.7748; 0.7407 0.7434 0.0334; 0.7509 0.7495 0.5257", "O": "0.1498 0.1306 0.1607; 0.1008 0.1174 0.4031; 0.1413 0.1118 0.6529; 0.1068 0.1095 0.9061; 0.0850 0.3660 0.1288; 0.1552 0.3671 0.3838; 0.0787 0.3512 0.6258; 0.1682 0.3517 0.8706; 0.1405 0.6219 0.1469; 0.1011 0.6205 0.3956; 0.1497 0.6162 0.6485; 0.1109 0.6067 0.8963; 0.0908 0.8676 0.1253; 0.1624 0.8615 0.3725; 0.0892 0.8548 0.6166; 0.1562 0.8529 0.8669; 0.3959 0.1365 0.1473; 0.3500 0.1359 0.3985; 0.3910 0.1396 0.6491; 0.3562 0.1377 0.8995; 0.3334 0.3956 0.1262; 0.4075 0.3923 0.3760; 0.3316 0.3946 0.6263; 0.4174 0.3973 0.8778; 0.3906 0.6397 0.1497; 0.3523 0.6343 0.3969; 0.4009 0.6391 0.6479; 0.3588 0.6407 0.8989; 0.3381 0.8954 0.1235; 0.4109 0.8897 0.3810; 0.3365 0.8952 0.6272; 0.4185 0.8944 0.8747; 0.6442 0.1146 0.1447; 0.6005 0.1179 0.3949; 0.6387 0.1277 0.6436; 0.6026 0.1180 0.8949; 0.5846 0.3589 0.1255; 0.6548 0.3648 0.3789; 0.5846 0.3695 0.6301; 0.6700 0.3576 0.8727; 0.6383 0.6159 0.1545; 0.6036 0.6211 0.4049; 0.6524 0.6288 0.6545; 0.6096 0.6165 0.9031; 0.5883 0.8609 0.1305; 0.6631 0.8614 0.3803; 0.5954 0.8758 0.6350; 0.6791 0.8631 0.8822; 0.8912 0.1378 0.1481; 0.8512 0.1283 0.3975; 0.8892 0.1331 0.6457; 0.8538 0.1209 0.8924; 0.8319 0.3938 0.1215; 0.9040 0.3820 0.3758; 0.8307 0.3931 0.6226; 0.9171 0.3923 0.8750; 0.8906 0.6320 0.1494; 0.8508 0.6290 0.3982; 0.9019 0.6245 0.6421; 0.8641 0.6533 0.8932; 0.8420 0.8834 0.1294; 0.9074 0.8828 0.3893; 0.8517 0.8776 0.6582"}}, "run_times": ["tighter r²SCAN+rVV10 relaxations of the phases in our DFT code, 6 runs (95 atoms): 47 to 67 s each on 8 vCPUs (AMD EPYC, AMD EPYC 9755).", "one route's r²SCAN+rVV10 relaxations and elastic bands in our DFT code, with starts and steps from PET-MAD, 3 runs (95 atoms): 705 to 1,584 s each on 8 vCPUs (AMD EPYC 9755).", "a search for paths with PET-MAD, and its r²SCAN+rVV10 saddles in our DFT code, 2 runs (95 atoms): 863 to 1,399 s each on 16 vCPUs (Intel Xeon 6975P-C, Intel Xeon Platinum 8488C).", "r²SCAN+rVV10 single points in our DFT code, with a search for lower electronic states and Bader charges (95 atoms): 1,075 s on 8 vCPUs (AMD EPYC).", "the phases, bands and saddle relaxed again in r²SCAN, in our DFT code, with steps from PET-MAD, 2 runs (95 atoms): 90 to 1,940 s each on 8 vCPUs (AMD EPYC, AMD EPYC 9755).", "tighter r²SCAN relaxations of the phases in our DFT code, 2 runs (95 atoms): 37 to 235 s each on 8 vCPUs (AMD EPYC, AMD EPYC 9755).", "r²SCAN single points in our DFT code, with a search for lower electronic states (95 atoms): 420 s on 8 vCPUs (AMD EPYC).", "the phases, bands and saddle relaxed again in PBEsol, in our DFT code, with steps from PET-MAD, 2 runs (95 atoms): 58 to 1,271 s each on 8 vCPUs (AMD EPYC, AMD EPYC 9755).", "tighter PBEsol relaxations of the phases in our DFT code, 2 runs (95 atoms): 31 to 128 s each on 8 vCPUs (AMD EPYC, AMD EPYC 9755).", "PBEsol single points in our DFT code, with a search for lower electronic states (95 atoms): 117 s on 8 vCPUs (AMD EPYC).", "the phases, bands and saddle relaxed again in LDA, in our DFT code, with steps from PET-MAD, 2 runs (95 atoms): 54 to 1,343 s each on 8 vCPUs (AMD EPYC, AMD EPYC 9755).", "tighter LDA relaxations of the phases in our DFT code, 2 runs (95 atoms): 31 to 151 s each on 8 vCPUs (AMD EPYC, AMD EPYC 9755).", "LDA single points in our DFT code, with a search for lower electronic states (95 atoms): 111 s on 8 vCPUs (AMD EPYC).", "HSE06 single points in our DFT code, with a search for lower electronic states, 2 runs (95 atoms): 52 to 59 s each on one H100.", "r²SCAN+rVV10 single points in our DFT code, with a search for lower electronic states and Berry phases (95 atoms): 1,933 s on 8 vCPUs (AMD EPYC 9755).", "r²SCAN single points in our DFT code, with a search for lower electronic states and Berry phases (95 atoms): 2,427 s on 8 vCPUs (AMD EPYC 9755).", "PBEsol single points in our DFT code, with a search for lower electronic states and Berry phases (95 atoms): 630 s on 8 vCPUs (AMD EPYC 9755).", "LDA single points in our DFT code, with a search for lower electronic states and Berry phases (95 atoms): 407 s on 8 vCPUs (AMD EPYC 9755)."]}